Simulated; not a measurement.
{"formula": "CsVF4", "space_group": "P2/c", "property": "surface energy and band edges", "of": {"face": "(0 1 0)", "termination": "Cs, with Cs at 0.19 Å and 4 F at 1.29 Å beneath it as cut"}, "method": {"name": "r²SCAN+U (U = 1 eV on V) on a slab, with HSE06 for the band edges that are marked so", "program": "dft", "known_error": "Magnets with a gap are untested, and on ten faces of other crystals ionisation energies were on average 0.8 eV too low in r²SCAN and 0.4 eV off in HSE06, and up to 1.7 and 1.1 too low. No slab in those tests had a U."}, "notes": ["The slab was started in the crystal's magnetic order, and no other was tried at the face.", "The moments are sizes, for each element's outermost atoms, however deep those lie. Each is within a sphere whose radius is about 0.4 of its atom's shortest bond, so a change in that bond at the face changes the value by that alone.", "The cut breaks 26.5 Cs–F (3.04 to 3.10 Å) bonds per nm², for the two new faces together.", "In the slab's middle, the orbitals that have a U started from the crystal's own filling. Near its faces they went on from a thinner slab's, which had started from that too. The free atoms were slightly shaken. The outer ions' other fillings weren't searched, and one may lie lower.", "The slab is bare and stoichiometric. A learned potential (PET-OMat) chose its cut and starting positions, from which r²SCAN+U relaxed it, with its middle held. A reconstruction may have been missed.", "The remaining notes are on the crystal's structure and ground state.", "In our tests on five chlorides and bromides, the gap in r²SCAN with a U was up to 1.5 eV too narrow. We have tested no fluoride, whose gap may be several eV too narrow.", "r²SCAN+U can choose the wrong magnetic order, or give one to a crystal that really has none.", "With a U, an order of the d orbitals can distort a crystal far more than it really does."], "caution": "Some of these results are doubtful; see the notes after them.", "values": {"surface_energy_J_per_m2": 0.37, "ionisation_energy_eV": 3.58, "electron_affinity_eV": 1.72, "ionisation_energy_hse06_eV": 4.63, "electron_affinity_hse06_eV": 1.0, "gap_at_face_eV": 1.86, "tensile_surface_stress_averaged_over_directions_N_per_m": -0.5, "outer_atoms_move_out_from_slab_middle_A": {"Cs": -0.43}, "moment_within_spheres_of_topmost_atoms_μB": {"V": 1.5}, "their_moment_within_spheres_in_the_crystal_μB": {"V": 1.5}}, "structure": {"cell": {"a": 7.757, "b": 6.568, "c": 10.971, "beta": 134.73}, "sites": [["Cs", "2e", 0, 0.4513, 0.25], ["Cs", "2f", 0.5, 0.5194, 0.25], ["V", "2a", 0, 0, 0], ["V", "2d", 0.5, 0, 0], ["F", "4g", 0.014, 0.2845, 0.9848], ["F", "4g", 0.2066, 0.0284, 0.2451], ["F", "4g", 0.2952, 0.0439, 0.5402], ["F", "4g", 0.4552, 0.2841, 0.987]], "relaxed_in": "r²SCAN+U (U = 1 eV on V)", "starting_structure": "a calculated one from the Materials Project", "slab": {"atoms": 96, "thickness_A": 26.3, "surface_cell": {"a": 7.76, "b": 7.79, "gamma": 89.7}}}, "ground_state": {"method": "r²SCAN+U", "program": "dft", "energy_above_hull_meV_per_atom": 0, "magnetic_order": "antiferromagnetic", "kind_of_order_is_decided_in_this_method": false}, "notes_on_the_results": {"notes": ["In HSE06 the crystal and the slab may have their open shells in different states, so its band edges are less sure.", "Another cut of this face gives 0.38 J/m².", "The remaining notes are on the crystal's structure and ground state.", "The crystal's structure is within 0.1 Å of space group Pmmn.", "The crystal's relaxation began in space group Pmmn with 24 atoms in the primitive cell, and didn't keep that symmetry.", "The magnetic order is undecided, since the lowest states are too close to rank with confidence."]}, "run_times": {"this_property": ["The learned potential PET-OMat, first guess at the structure, which DFT may not use (48 atoms): 13 s on 4 vCPUs (AMD EPYC).", "The learned potential PET-OMat, screening and relaxations of candidate slabs, 4 runs: from 4.5 min (at most 96 atoms, 1 face) to 18 min (at most 200 atoms, 7 faces) on 16 vCPUs (AMD EPYC), summing to 37 min.", "r²SCAN+U relaxation in a fixed cell, 14 runs (spin-polarised): from 76 s (48 atoms, 18 k-points, 6 steps) to 21 min (96 atoms, 6 k-points, cell with vacuum, 14 steps) on 16 vCPUs (AMD EPYC), summing to 1.8 h.", "r²SCAN+U single point, 21 runs (spin-polarised): from 22 s (48 atoms, 24 k-points) to 16 min (144 atoms, 6 k-points, cell with vacuum) on 16 vCPUs (AMD EPYC), summing to 67 min.", "r²SCAN+U single point with band energies, 5 runs (spin-polarised): from 17 s (48 atoms, 8 k-points, bands at 1 k-point) to 18 min (144 atoms, 12 k-points, bands at 17 k-points, cell with vacuum) on 16 vCPUs (AMD EPYC), summing to 42 min.", "HSE06 single point with band energies (48 atoms, 8 k-points, bands at 2 k-points, spin-polarised): 2.4 min on 32 vCPUs (AMD EPYC).", "HSE06 single point, 2 runs (48 atoms, 4 k-points, spin-polarised, cell with vacuum): 3.0 to 3.6 h each on 16 vCPUs (AMD EPYC).", "HSE06 single point (96 atoms, 2 k-points, spin-polarised, cell with vacuum): 6.7 h on 32 vCPUs (AMD EPYC).", "HSE06 single point, with its SCF unconverged, 3 runs (96 atoms, spin-polarised, cell with vacuum): from 15 min (2 k-points) to 65 min (6 k-points) on 32 vCPUs, summing to 2.0 h.", "Together these used 451 vCPU-hours.", "These runs were for 6 cuts of its faces together."]}}